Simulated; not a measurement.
{"formula": "BaCaHg2F8", "space_group": "I-4m2", "property": "Bader charges", "method": {"name": "r²SCAN, with Bader's analysis of the density", "program": "our DFT code", "known_error": "In our tests on over 100 crystals, our DFT code's and VASP's mean charges of an element differed by 0.01 e in the median, and by about 0.3 e at most, in perchlorates, where our DFT code's match a calculation with all the electrons."}, "notes": ["A Bader charge is not an oxidation state: in a salt it's usually smaller, and in an alloy it also counts how the atoms share the space.", "Our own script averages the atoms' charges, and gives any maximum of the density on a bond between two like atoms of a non-metal or metalloid to those atoms.", "The values leave out spin–orbit coupling.", "The remaining notes are on the crystal's structure and ground state.", "The gap of a halide in r²SCAN is typically 25 to 35% too narrow, by our tests.", "With spin–orbit coupling a gap in r²SCAN is usually too narrow, so it needn't be nearer the real one than the gap without."], "structure": {"cell": {"a": 5.683, "c": 11.388}, "sites": [["Ba", "2a", 0, 0, 0], ["Ca", "2c", 0, 0.5, 0.25], ["Hg", "2b", 0, 0, 0.5], ["Hg", "2d", 0, 0.5, 0.75], ["F", "16j", 0.2336, 0.2403, 0.3673]], "relaxed_in": "r²SCAN", "starting_structure": "a calculated one from the Alexandria database"}, "values": {"mean_charges_e": {"Ba": 1.71, "Ca": 1.71, "Hg": 1.36, "F": -0.77}, "mean_basin_volumes_Å3": {"Ba": 22.6, "Ca": 11.8, "Hg": 17.9, "F": 14.0}}, "ground_state": {"method": "r²SCAN", "program": "our DFT code", "energy_above_hull_meV_per_atom": 41, "magnetic_order": "none"}, "run_times": {"this_property": ["Our DFT code, r²SCAN single point with Bader charges (12 atoms, 200 k-points): 24 s on 4 vCPUs (Intel Xeon)."]}}